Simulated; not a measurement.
{"formula": "TiTaSe4", "space_group": "C2/m", "property": "Bader charges", "method": {"name": "r²SCAN+rVV10, with Bader's analysis of the density", "program": "our DFT code", "known_error": "In our tests on over 100 crystals, our DFT code's and VASP's mean charges of an element differed by 0.01 e in the median, and by about 0.3 e at most, in perchlorates, where our DFT code's match a calculation with all the electrons."}, "notes": ["A Bader charge is not an oxidation state: in a salt it's usually smaller, and in an alloy it also counts how the atoms share the space.", "Our own script averages the atoms' charges, and gives any maximum of the density on a bond between two like atoms of a non-metal or metalloid to those atoms.", "Electrons between the atoms, as in an electride, count as an atom's unless the density has a maximum there.", "The values leave out spin–orbit coupling."], "structure": {"cell": {"a": 13.824, "b": 3.515, "c": 6.101, "beta": 116.33}, "sites": [["Ti", "2a", 0, 0, 0], ["Ta", "2d", 0, 0.5, 0.5], ["Se", "4i", 0.1284, 0, 0.4592], ["Se", "4i", 0.3738, 0, 0.0381]], "relaxed_in": "r²SCAN+rVV10", "starting_structure": "a calculated one from the Open Quantum Materials Database"}, "values": {"mean_charges_e": {"Ti": 1.66, "Ta": 1.8, "Se": -0.87}, "mean_basin_volumes_Å3": {"Ti": 9.6, "Ta": 13.3, "Se": 27.5}}, "ground_state": {"method": "r²SCAN+rVV10", "program": "our DFT code", "energy_above_hull_meV_per_atom": 3, "magnetic_order": "none"}, "run_times": {"this_property": ["Our DFT code, r²SCAN+rVV10 single point with Bader charges (6 atoms, 648 k-points): 9 s on 16 vCPUs (AMD EPYC)."]}}